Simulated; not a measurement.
{"series": "Core levels after adsorption of compounds of Mo on bare hexagonal La₂O₃(0001)", "what_changes": "the ligands", "about": "These values are gathered from the members' own records, and the series may have further members that aren't given here. A pair of members is compared in the methods that have both. The methods disagree on it if two put it in opposite orders, each by more than any stated margin, and it's otherwise too close to tell if one is within that margin. Signs are counted likewise. A percentage is null where the mean size is within the margin. Agreement between methods doesn't show that they're right.", "quantities": [{"quantity": "Mo 3d5/2 binding energy from the clean face's vacuum level, in eV", "methods_and_checks": ["Plane-wave PAW DFT in VASP 6.6.1, as the difference of total energies with and without a core hole, corrected on a surface for the hole's periodic images. Each functional takes the same structure, which r²SCAN+rVV10 in our DFT code relaxed, mostly from a learned potential's proposal. Each element's binding energies are tied to one measured line, so the functionals' agreement on their size shows little, and it's their changes between members that test them. The runs have a frozen core, and on our test molecules r²SCAN's 2p shifts of Al, Si, P and S were on average 6 to 7% larger than all-electron PySCF's, by up to 0.6 eV, and some metals' were off by as large a share or more. A small shift whose initial- and final-state parts nearly cancel can be off by a larger one. A member with unlike atoms of an element gives the sort that its note names. Unless the quantity names an element, that atom can be of another element from one member to the next, as the one that binds comes first. Outside metals each face has its own zero, its vacuum level, so a change of binding energy between faces includes that of their potentials, and spectra wouldn't show it as it stands. Members can differ in their site and coverage, and their own records have the known errors."], "members": [{"member": "MoO2Cl2", "note": "3d5/2 of Mo in MoO2Cl2, bonded to 2 O and 2 Cl, and to O of the surface; its own record has a doubt; its sort is unchecked against measurements. Its energy was slow to settle, as La₂O₃'s is without a hole too. Its values, but for PBEsol's, are from a second start, which stops sooner, with less transfer of electrons, and where a transfer is real the first may be the better.", "PBEsol": 236.48}, {"member": "MoF6", "note": "3d5/2 of Mo in MoF6, bonded to 6 F, and to O of the surface; its own record has a doubt; its sort is unchecked against measurements. Its energy was slow to settle, as La₂O₃'s is without a hole too.", "r²SCAN": 238.33, "HSE06": 239.59, "PBEsol": 237.76}, {"member": "Mo(CO)6", "note": "Its energy was slow to settle, as La₂O₃'s is without a hole too.", "r²SCAN": 232.66, "HSE06": 232.77, "PBEsol": 232.53}]}, {"quantity": "shift of the named atom's line from the free molecule's, in eV", "methods_and_checks": ["Plane-wave PAW DFT in VASP 6.6.1, as the difference of total energies with and without a core hole, corrected on a surface for the hole's periodic images. Each functional takes the same structure, which r²SCAN+rVV10 in our DFT code relaxed, mostly from a learned potential's proposal. Each element's binding energies are tied to one measured line, so the functionals' agreement on their size shows little, and it's their changes between members that test them. The runs have a frozen core, and on our test molecules r²SCAN's 2p shifts of Al, Si, P and S were on average 6 to 7% larger than all-electron PySCF's, by up to 0.6 eV, and some metals' were off by as large a share or more. A small shift whose initial- and final-state parts nearly cancel can be off by a larger one. A member with unlike atoms of an element gives the sort that its note names. Unless the quantity names an element, that atom can be of another element from one member to the next, as the one that binds comes first. Outside metals each face has its own zero, its vacuum level, so a change of binding energy between faces includes that of their potentials, and spectra wouldn't show it as it stands. Members can differ in their site and coverage, and their own records have the known errors."], "members": [{"member": "MoO2Cl2", "note": "3d5/2 of Mo in MoO2Cl2, bonded to 2 O and 2 Cl, and to O of the surface; counted from free MoO2Cl2's Mo bonded to 2 O and 2 Cl; its own record has a doubt; its sort is unchecked against measurements. Its energy was slow to settle, as La₂O₃'s is without a hole too. Its values, but for PBEsol's, are from a second start, which stops sooner, with less transfer of electrons, and where a transfer is real the first may be the better.", "PBEsol": -2.66}, {"member": "MoF6", "note": "3d5/2 of Mo in MoF6, bonded to 6 F, and to O of the surface; counted from free MoF6's Mo bonded to 6 F; its own record has a doubt; its sort is unchecked against measurements. Its energy was slow to settle, as La₂O₃'s is without a hole too.", "r²SCAN": -5.35, "HSE06": -5.24, "PBEsol": -5.15}, {"member": "Mo(CO)6", "note": "Its energy was slow to settle, as La₂O₃'s is without a hole too.", "r²SCAN": -2.19, "HSE06": -2.08, "PBEsol": -2.27}]}, {"quantity": "O 1s binding energy from the clean face's vacuum level, in eV", "methods_and_checks": ["Plane-wave PAW DFT in VASP 6.6.1, as the difference of total energies with and without a core hole, corrected on a surface for the hole's periodic images. Each functional takes the same structure, which r²SCAN+rVV10 in our DFT code relaxed, mostly from a learned potential's proposal. Each element's binding energies are tied to one measured line, so the functionals' agreement on their size shows little, and it's their changes between members that test them. The runs have a frozen core, and on our test molecules r²SCAN's 2p shifts of Al, Si, P and S were on average 6 to 7% larger than all-electron PySCF's, by up to 0.6 eV, and some metals' were off by as large a share or more. A small shift whose initial- and final-state parts nearly cancel can be off by a larger one. A member with unlike atoms of an element gives the sort that its note names. Unless the quantity names an element, that atom can be of another element from one member to the next, as the one that binds comes first. Outside metals each face has its own zero, its vacuum level, so a change of binding energy between faces includes that of their potentials, and spectra wouldn't show it as it stands. Members can differ in their site and coverage, and their own records have the known errors."], "members": [{"member": "MoO2Cl2", "note": "1s of O in MoO2Cl2, bonded to Mo, and to La of the surface; its own record has a doubt; its sort is unchecked against measurements. Its energy was slow to settle, as La₂O₃'s is without a hole too.", "r²SCAN": 535.43, "HSE06": 535.52, "PBEsol": 535.49}, {"member": "Mo(CO)6", "note": "Its energy was slow to settle, as La₂O₃'s is without a hole too.", "r²SCAN": 535.61, "HSE06": 535.61, "PBEsol": 535.71}], "agreement": {"margin": 0.1, "all methods": {"on_each_member's_sign": {"agree": 2, "disagree": 0}, "on_each_pair's_order": {"agree": 0, "disagree": 0, "too_close_to_tell": 1}}, "HSE06 against r²SCAN": {"on_each_member's_sign": {"agree": 2, "disagree": 0}, "on_each_pair's_order": {"agree": 0, "disagree": 0, "too_close_to_tell": 1}, "mean_difference": 0.045, "mean_absolute_difference_as_percent_of_the_mean_size": 0.0, "mean_absolute_difference_in_changes_between_members_as_percent_of_their_mean_size": 50.0}, "PBEsol against r²SCAN": {"on_each_member's_sign": {"agree": 2, "disagree": 0}, "on_each_pair's_order": {"agree": 1, "disagree": 0}, "mean_difference": 0.08, "mean_absolute_difference_as_percent_of_the_mean_size": 0.0, "mean_absolute_difference_in_changes_between_members_as_percent_of_their_mean_size": 22.2}}}, {"quantity": "shift from the substrate's own line, of a surface atom that the species has changed, in eV", "methods_and_checks": ["Plane-wave PAW DFT in VASP 6.6.1, as the difference of total energies with and without a core hole, corrected on a surface for the hole's periodic images. Each functional takes the same structure, which r²SCAN+rVV10 in our DFT code relaxed, mostly from a learned potential's proposal. Each element's binding energies are tied to one measured line, so the functionals' agreement on their size shows little, and it's their changes between members that test them. The runs have a frozen core, and on our test molecules r²SCAN's 2p shifts of Al, Si, P and S were on average 6 to 7% larger than all-electron PySCF's, by up to 0.6 eV, and some metals' were off by as large a share or more. A small shift whose initial- and final-state parts nearly cancel can be off by a larger one. A member with unlike atoms of an element gives the sort that its note names. Unless the quantity names an element, that atom can be of another element from one member to the next, as the one that binds comes first. Outside metals each face has its own zero, its vacuum level, so a change of binding energy between faces includes that of their potentials, and spectra wouldn't show it as it stands. Members can differ in their site and coverage, and their own records have the known errors."], "members": [{"member": "MoO2Cl2", "note": "1s of surface O bonded to 3 La, and to Mo of the species; its own record has a doubt; its sort is unchecked against measurements. Its energy was slow to settle, as La₂O₃'s is without a hole too.", "r²SCAN": 1.77, "HSE06": 1.87, "PBEsol": 1.63}, {"member": "MoF6", "note": "1s of surface O bonded to 2 La, and to Mo of the species; its own record has a doubt; its sort is unchecked against measurements. Its energy was slow to settle, as La₂O₃'s is without a hole too. Its values, but for PBEsol's, are from a second start, which stops sooner, with less transfer of electrons, and where a transfer is real the first may be the better.", "r²SCAN": 2.98, "PBEsol": 2.68}, {"member": "Mo(CO)6", "note": "1s of surface O bonded to La, and to C of the species; its own record has a doubt; its sort is unchecked against measurements. Its energy was slow to settle, as La₂O₃'s is without a hole too.", "r²SCAN": 2.21, "HSE06": 2.26, "PBEsol": 2.01}], "agreement": {"margin": 0.1, "all methods": {"on_each_member's_sign": {"agree": 3, "disagree": 0}, "on_each_pair's_order": {"agree": 3, "disagree": 0}}, "PBEsol against r²SCAN": {"on_each_member's_sign": {"agree": 3, "disagree": 0}, "on_each_pair's_order": {"agree": 3, "disagree": 0}, "mean_difference": -0.213, "mean_absolute_difference_as_percent_of_the_mean_size": 9.2, "mean_absolute_difference_in_changes_between_members_as_percent_of_their_mean_size": 13.2}, "HSE06 against r²SCAN": {"on_each_member's_sign": {"agree": 2, "disagree": 0}, "on_each_pair's_order": {"agree": 1, "disagree": 0}, "mean_difference": 0.075, "mean_absolute_difference_as_percent_of_the_mean_size": 3.8, "mean_absolute_difference_in_changes_between_members_as_percent_of_their_mean_size": 11.4}}}]}